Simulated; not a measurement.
{"reaction": "AsH2(NH2) → AsH2 + NH2", "what": "Loss of NH2 from aminoarsine as a radical, in the gas", "ligands": {"NH2": "amido"}, "about": "Each species is calculated as one uncharged molecule in vacuum, in its lowest form found, whatever its form in a real solid, liquid or vapour. Molecules are chosen to fill series, and some have never been made.", "series": ["Loss of NH2 from MH2(NH2) as a radical, in the gas", "Loss of X from AsH2X as a radical, in the gas", "Loss of NH2 from As(NH2)Z2 as a radical, in the gas"], "method": {"program": "Our DFT code, in Gaussian basis sets, with all electrons and scalar relativity (X2C).", "structures": "Shapes, conformers and spins were searched with the learned potential OrbMol-v2. The lowest few of each spin were then relaxed in PBE0-D3(BJ), which also gave the harmonic vibrations. That used x2c-TZVPPall on C and H, and the energies' basis on other atoms.", "energies": "Single points on those structures, each with a search for lower electronic states, in x2c-TZVPPall (quadruple zeta from K on) with added diffuse functions, and with no counterpoise correction. Open shells are unrestricted, and so is a singlet where that lowers it. Each species has the spin that is lowest in ωB97M-V, which is the main method. ωB97M(2) is a double hybrid.", "CCSD(T)": "On restricted Hartree–Fock orbitals, in x2c-TZVPPall, plus MP2's change on going to x2c-QZVPPall with added diffuse functions. Hf to Hg instead have cc-pwCVTZ-PP and cc-pwCVQZ-PP, with core potentials. The valence is correlated, with any shells just under it, and the rest is frozen. It isn't extrapolated to a complete basis.", "ωB97M-V in PySCF": "A repeat in a second code, PySCF, on the same structures, in def2-TZVPPD, which has core potentials beyond Kr and otherwise no relativity.", "thermal_terms": "An ideal gas at 1 bar, of rigid rotors with PBE0-D3(BJ)'s unscaled harmonic vibrations. The entropy of modes under about 100 cm⁻¹ is damped by Grimme's formula. Only one conformer counts, so entropies and free energies of floppy molecules are rough. All the methods share these terms, and the spin–orbit shift.", "charges_and_bond_orders": "Intrinsic charges and spin populations come from our DFT code's own form of intrinsic atomic orbitals, and bond orders are Wiberg–Mayer indices in similar orbitals.", "spin_orbit_coupling": "Only degenerate radicals' first-order lowering is counted, from their PBE0 orbitals, or for a free atom from our DFT code's built-in PBE atom."}, "check_against_measurements": "This reaction counts as unchecked, as the check had too few cases like it. On 36 measured main-group bond enthalpies (nearly all to H, halogens or alkyls, and none of them to Ga or In), ωB97M-V is off by a mean of 10 kJ/mol (3.1%), and passes the marks that were set beforehand.", "check_of_the_search": "Of 139 random reactions that were searched again, with 2.5 times the effort and other random starts, 0 of 263 species and 2 of 32 saddles came out over 4 kJ/mol lower. The largest fall in a barrier was 41 kJ/mol (13%). The reaction enthalpies moved by a mean of 0.1 kJ/mol (0.04%). That leaves out 1 whose repeat hadn't ended.", "products_less_reactants": {"enthalpy_at_298_K_kJ_per_mol": {"ωB97M-V": 267.2, "PBE0-D3(BJ)": 263.3, "r²SCAN-D4": 250.4, "ωB97M(2)": 275.1, "CCSD(T)": 263.9, "ωB97M-V in PySCF": 273.5}, "agreement": "The 6 values agree on its sign. They span 25 kJ/mol, or 9% of ωB97M-V's.", "its_parts_kJ_per_mol": {"ωB97M-V electronic energy": 286.5, "spin–orbit shift": 0.0, "PBE0-D3(BJ) zero-point energy": -26.8, "heating to 298 K": 7.5}, "PBE0-D3(BJ)_entropy_at_298_K_J_per_mol_K": 147, "ωB97M-V_Gibbs_energy_at_1_bar_kJ_per_mol": {"298 K": 223, "500 K": 193, "700 K": 164}, "D3(BJ)_dispersion's_part_of_PBE0's_value_kJ_per_mol": 4.1}, "the_broken_bond_in_PBE0-D3(BJ)": {"ligand": "NH2", "distances_Å": {"As–N": 1.856}, "bond_order": 0.96, "relaxed_force_constant_N_per_m": 277, "ligand's_intrinsic_charge_e": -0.28, "ligand's_Bader_charge_e": -0.47, "electronic_energy_to_part_the_unrelaxed_fragments_kJ_per_mol": 284, "their_relaxation_afterwards_kJ_per_mol": {"the rest": 0, "the ligand": -2}}, "ceilings_on_the_rate": {"method": "A rough ceiling, as no path was searched: the equilibrium constant, times the rate at which the two products would rejoin if every collision of hard spheres 5 Å across did so, and at most kT/h. A barrier to rejoining, a change of spin or the need to line up makes the real rate lower, perhaps by powers of ten. It's the forward rate alone, in the high-pressure limit, so a small molecule at a reactor's pressure can be far slower, and a surface far faster. The rates aren't checked against measurements, and an error of 10 kJ/mol changes one 8-fold at 300 °C. The methods share their entropies, whose error can be tenfold too, and isn't in the spread.", "200 °C": {"log10_of_the_rate_per_s": {"ωB97M-V": -11.8, "PBE0-D3(BJ)": -11.3, "r²SCAN-D4": -9.9, "ωB97M(2)": -12.6, "CCSD(T)": -11.4}, "spread_across_methods_in_powers_of_ten": 2.7, "in_ωB97M-V": {"set_by": "the products' parting", "ΔH_kJ_per_mol": 268, "log10_of_the_prefactor_of_exp(−ΔH/RT)_per_s": 17.8}}, "300 °C": {"log10_of_the_rate_per_s": {"ωB97M-V": -6.6, "PBE0-D3(BJ)": -6.3, "r²SCAN-D4": -5.1, "ωB97M(2)": -7.4, "CCSD(T)": -6.3}, "spread_across_methods_in_powers_of_ten": 2.3, "in_ωB97M-V": {"set_by": "the products' parting", "ΔH_kJ_per_mol": 268, "log10_of_the_prefactor_of_exp(−ΔH/RT)_per_s": 17.8}}, "400 °C": {"log10_of_the_rate_per_s": {"ωB97M-V": -3.1, "PBE0-D3(BJ)": -2.8, "r²SCAN-D4": -1.7, "ωB97M(2)": -3.7, "CCSD(T)": -2.8}, "spread_across_methods_in_powers_of_ten": 1.9, "in_ωB97M-V": {"set_by": "the products' parting", "ΔH_kJ_per_mol": 267, "log10_of_the_prefactor_of_exp(−ΔH/RT)_per_s": 17.7}}}, "species": [{"species": "AsH2(NH2)", "name": "aminoarsine", "formula": "H4AsN", "spin": "singlet", "starts_relaxed": {"by the learned potential": 24, "by DFT, until clearly higher": 3}, "in_PBE0-D3(BJ)": {"bonds_to_the_centre": [{"ligand": "H", "count": 1, "distances_Å": {"As–H": 1.533}, "bond_order": 0.95, "relaxed_force_constant_N_per_m": 257, "ligand's_intrinsic_charge_e": -0.06}, {"ligand": "H", "count": 1, "distances_Å": {"As–H": 1.52}, "bond_order": 0.97, "relaxed_force_constant_N_per_m": 279, "ligand's_intrinsic_charge_e": -0.03}, {"ligand": "NH2", "count": 1, "distances_Å": {"As–N": 1.856}, "bond_order": 0.96, "relaxed_force_constant_N_per_m": 277, "ligand's_intrinsic_charge_e": -0.28}], "angles_degrees": {"H–As–H": [91], "H–As–N": [95, 101]}, "centre's_charge_e": {"intrinsic": 0.37, "Bader": 1.06}, "dipole_moment_D": 1.23, "highest_filled_level_eV": -7.53, "orbital_gap_eV": 6.96, "zero_point_energy_kJ_per_mol": 109.4, "entropy_at_298_K_J_per_mol_K": 273, "strongest_harmonic_infrared_bands_[cm⁻¹,km/mol]": [[572, 129], [819, 32], [1010, 27], [2118, 171], [2188, 119]], "atoms_Å": "As 0.000 0.000 0.000; H 0.717 -1.212 0.605; H 1.125 0.923 0.440; N -1.149 0.458 1.383; H -0.820 0.201 2.303; H -2.055 0.036 1.237"}}, {"species": "AsH2", "name": "arsenic dihydride", "formula": "H2As", "spin": "doublet", "⟨S²⟩_in_ωB97M-V": 0.753, "starts_relaxed": {"by the learned potential": 8, "by DFT, until clearly higher": 3}, "in_PBE0-D3(BJ)": {"bonds_to_the_centre": [{"ligand": "H", "count": 2, "distances_Å": {"As–H": 1.523}, "bond_order": 1.0, "relaxed_force_constant_N_per_m": 280, "ligand's_intrinsic_charge_e": -0.01}], "angles_degrees": {"H–As–H": [91]}, "centre's_charge_e": {"intrinsic": 0.02, "Bader": 0.55}, "centre's_intrinsic_spin_population": 1.05, "dipole_moment_D": 0.19, "highest_filled_level_eV": -6.86, "orbital_gap_eV": 3.76, "zero_point_energy_kJ_per_mol": 32.2, "entropy_at_298_K_J_per_mol_K": 225, "strongest_harmonic_infrared_bands_[cm⁻¹,km/mol]": [[1001, 18], [2181, 99], [2194, 110]], "atoms_Å": "As 0.000 0.000 0.000; H -0.343 -0.314 1.450; H 1.233 -0.890 0.081"}}, {"species": "NH2", "name": "aminyl radical", "formula": "H2N", "smiles": "[NH2]", "spin": "doublet", "⟨S²⟩_in_ωB97M-V": 0.753}], "run_times": ["search over shapes, conformers and spins, with the learned potential OrbMol-v2, 3 runs (3 to 6 atoms): 10 to 23 s each on 4 vCPUs (AMD EPYC).", "PBE0-D3(BJ) relaxations and vibrations, in our DFT code, 3 runs (3 to 6 atoms): 11 to 71 s each on 4 vCPUs (AMD EPYC).", "single points in four functionals, with PBE0's charges and bond orders, in our DFT code, 3 runs (3 to 6 atoms): 12 to 44 s each on 4 vCPUs (AMD EPYC).", "CCSD(T) in a triple-zeta basis, and MP2 in a quadruple-zeta one, in our DFT code (6 atoms): 6 s on 8 vCPUs (AMD EPYC).", "CCSD(T) in a triple-zeta basis, and MP2 in a quadruple-zeta one, in our DFT code, 2 runs (3 atoms): 5 to 6 s each on 4 vCPUs (AMD EPYC).", "PBE0-D3(BJ) single points of the two unrelaxed fragments, in our DFT code (3 atoms): 8 s on 4 vCPUs (AMD EPYC)."]}